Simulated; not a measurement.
{"formula": "Zn2AuTe3", "space_group": "Cc", "property": "electric field gradients and quadrupole couplings", "method": {"name": "r²SCAN+rVV10", "program": "dft", "known_error": "These runs use's own PAW data, which differ from the ground state's."}, "notes": ["The gradients are for atoms at rest. Vzz is the tensor's principal value of largest size. A coupling is the size of eQVzz/h, for the isotope's tabulated quadrupole moment Q (Stone, IAEA, INDC(NDS)-0833, 2021). A site's number counts its element's sites in the structure's order.", "Spin–orbit coupling is left out, which can move the gradients at and beside Au and Te. In our tests it moved some heavy elements' by next to nothing, and Bi's in Bi₂Se₃ by over half."], "caution": "Some of these results are doubtful; see the notes after them.", "structure": {"cell": {"a": 7.51, "b": 13.023, "c": 7.396, "beta": 109.15}, "sites": [["Zn", "4a", 0, 0.0828, 0], ["Zn", "4a", 0.0014, 0.248, 0.5008], ["Au", "4a", 0.4974, 0.0817, 0.5021], ["Te", "4a", 0.3693, 0.0877, 0.1187], ["Te", "4a", 0.371, 0.2538, 0.6244], ["Te", "4a", 0.3795, 0.4175, 0.1252]], "relaxed_in": "r²SCAN+rVV10", "starting_structure": "a calculated one from the Alexandria database"}, "values": {"sites": {"Zn1": {"Vzz_1e21_V_per_m2": -0.43, "asymmetry": 0.91, "isotope": "67Zn", "quadrupole_coupling_size_MHz": 1.28, "highest_NQR_line_MHz": 0.343}, "Zn2": {"Vzz_1e21_V_per_m2": -0.48, "asymmetry": 0.99, "isotope": "67Zn", "quadrupole_coupling_size_MHz": 1.42, "highest_NQR_line_MHz": 0.378}, "Au": {"Vzz_1e21_V_per_m2": 9.35, "asymmetry": 0.22, "Vzz_axis": "towards a neighbouring Te", "isotope": "197Au", "quadrupole_coupling_size_MHz": 124, "highest_NQR_line_MHz": 62.3}, "Te1": {"Vzz_1e21_V_per_m2": 14.8, "asymmetry": 0.1}, "Te2": {"Vzz_1e21_V_per_m2": 5.92, "asymmetry": 0.44}, "Te3": {"Vzz_1e21_V_per_m2": null}}}, "ground_state": {"method": "r²SCAN+rVV10", "program": "dft", "energy_above_hull_meV_per_atom": 99, "magnetic_order": "none"}, "notes_on_the_results": {"notes": ["In 10²¹ V/m², Vzz comes out as −2.5 (asymmetry 0.69) at Te3. That isn't given as a value, since it changes much with the k-points.", "At Au, a coarser mesh of k-points changes the gradient by 15%.", "By Löwdin's projections in the DFT code, Au's d orbitals hold 9.72 electrons, and dxy + dx²−y² − (dxz + dyz)/2 − dz² is +0.03, with z along the axis of Vzz. These counts move charge from anions to cations, so they compare only between sites with like neighbours, and to about 0.03 electron. A positive imbalance makes Vzz more positive, but uneven p orbitals, which aren't counted, often outweigh it.", "The gradient at Au is less sure than the known error says. Those of linear gold(I) were 11 to 38% too small, and those of square-planar gold(III) up to 1.9 mm/s off, most of all where the measured one is near zero.", "At Zn1, Zn2, Te1 and Te2, a coarser mesh of k-points may change the gradient by up to a quarter, or by 0.04 × 10²¹ V/m² where it is small.", "Where the asymmetry is near 1, Vzz's sign and axis say little."]}, "run_times": {"this_property": ["r²SCAN+rVV10 single point with electric field gradients (12 atoms, 576 k-points): 2.0 min on 16 vCPUs (Intel Xeon).", "r²SCAN+rVV10 single point with electric field gradients on a coarser k-mesh as a check (12 atoms, 288 k-points): 3.4 min on 4 vCPUs (Intel Xeon).", "r²SCAN+rVV10 single point (12 atoms, 288 k-points): 47 s on 16 vCPUs (AMD EPYC).", "Together these used 58 vCPU-minutes."]}}